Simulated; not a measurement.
{"formula": "PdAu2Sn2Sb2", "space_group": "C2/m", "property": "optical response and colour of a metal", "method": {"name": "r²SCAN", "program": "dft", "known_error": "In our tests on 21 metals, its reflectance near 633 nm missed the measured one by 4 percentage points in the median, but by 19 to 28 in copper, TiN and AuAl₂, and in an earlier test by 38 in VN."}, "notes": ["The spectrum is that of independent particles, without local fields or spin–orbit coupling. The free electrons' damping isn't calculated, but taken as 0.1 eV. The transitions between bands are smeared by 0.1 eV, and their lifetimes, which would smooth peaks and dips, are left out.", "A reflectance is a flat surface's at normal incidence, and the colour is that of its mirror reflection in daylight. They and ε are means over polarisations. The film is free-standing and has that mean ε, and the sunlight is AM1.5G. The sphere is far smaller than the wavelength, and a value for a range is a mean over photon energy.", "r²SCAN puts the filled d bands of Au too high, so any transitions from them begin too low, in a true metal by some tenths of an eV.", "The lowest plasmon is taken as the first energy at which ε₁ rises through zero with an ε₂ under 2, or under 5 if that zero is sharp. The strongest peak of energy loss can lie far higher. Over 8 eV ε₁ often grazes zero, so the plasmon can be many eV wide, and another zero could have counted. Its energy hasn't been tested against measurement."], "structure": {"cell": {"a": 12.838, "b": 4.293, "c": 7.039, "beta": 122.92}, "sites": [["Pd", "2a", 0, 0, 0], ["Au", "4i", 0.2676, 0, 0.281], ["Sn", "4i", 0.3711, 0, 0.0234], ["Sb", "4i", 0.1036, 0, 0.4541]], "relaxed_in": "r²SCAN", "starting_structure": "a calculated one from the Alexandria database"}, "values": {"unscreened_plasma_energy_of_free_electrons_eV": 5.97, "least_unscreened_plasma_energy_over_polarisations_eV": 4.8, "polarisation_of_plasmon_and_onset": "in the direction in which the crystal conducts best", "lowest_plasmon_eV": 14.51, "interband_onset_eV": null, "reflectance_percent": {"450 nm": 71, "550 nm": 70, "633 nm": 69, "650 nm": 69}, "permittivity_at_633_nm": {"ε1": -14, "ε2": 26}, "interband_ε2": {"0.5 eV": 70, "0.75 eV": 55, "1 eV": 51, "1.25 eV": 39, "1.5 eV": 33, "2 eV": 25, "3 eV": 10, "5 eV": 4.5}, "plasmonic_quality_−ε1/ε2_at_633_nm": 0.53, "colour_CIELAB": {"L*": 87, "a*": -1, "b*": 0, "C*": 1}, "sunlight_absorbed_by_an_opaque_piece_percent": 28, "daylight_through_a_10_nm_film_percent": 17, "width_of_hyperbolic_range_eV": 0.0, "absorption_of_a_small_sphere_in_water_um2_per_um3": {"400 to 700 nm": 12, "700 to 1350 nm": 3.3}, "mean_interband_ε2_from_800_to_2500_nm": 48}, "ground_state": {"method": "r²SCAN", "program": "dft", "energy_above_hull_meV_per_atom": 15, "magnetic_order": "none"}, "notes_on_the_results": {"notes": ["The free electrons' plasma energy is 5.97 eV (6.5 along b, 6.5 at 14° from c and 4.8 at 47° from a). The plasmon is given for light polarised in the direction in which the crystal conducts best. With the transitions between bands, the lowest plasmon lies at 14.51 eV, where that polarisation's ε₁ rises through zero and ε₂, with the free electrons' part, is 0.94.", "For light polarised in the direction in which the crystal conducts best, the ε₂ of the transitions between bands is already over 1 at 0.3 eV, the lowest energy that is looked at, so no onset is given. A clear window, in which it stays under 1 just above the plasmon, is looked for only where the plasmon lies under 5 eV.", "At 633 nm, by axis, ε is −23 + 22i at 26° from a, −14 + 30i along b and −4.3 + 25i at 58° from c. Depending on the polarisation, the reflectance runs from 61 to 77%, a contrast of 16 points.", "The absorption of a small sphere of it in water has no strong, clear peak between 0.5 and 5 eV, but rises to 114 μm² per μm³ by 5 eV. The sphere's plasmon needs ε₁ near −3.5 and a small ε₂."]}, "run_times": {"this_property": ["r²SCAN single point with independent-particle optics (7 atoms, 360 k-points, 110 bands, k·p interpolation between the k-points): 2.4 min on 4 vCPUs (AMD EPYC)."]}}